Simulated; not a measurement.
{"formula": "Y6AlTe5", "space_group": "C2/m", "property": "optical response and colour of a metal", "method": {"name": "r²SCAN+rVV10", "program": "dft", "known_error": "In our tests on 21 metals, its reflectance near 633 nm missed the measured one by 4 percentage points in the median, but by 19 to 28 in copper, TiN and AuAl₂, and in an earlier test by 38 in VN."}, "notes": ["The spectrum is that of independent particles, without local fields or spin–orbit coupling. The free electrons' damping isn't calculated, but taken as 0.1 eV. The transitions between bands are smeared by 0.1 eV, and their lifetimes, which would smooth peaks and dips, are left out.", "A reflectance is a flat surface's at normal incidence, and the colour is that of its mirror reflection in daylight. They and ε are means over polarisations. The film is free-standing and has that mean ε, and the sunlight is AM1.5G. The sphere is far smaller than the wavelength, and a value for a range is a mean over photon energy. The dip is the lowest clear local minimum from 390 to 750 nm, and its place is only rough.", "The lowest plasmon is taken as the first energy at which ε₁ rises through zero with an ε₂ under 2, or under 5 if that zero is sharp. The strongest peak of energy loss can lie far higher. Over 8 eV ε₁ often grazes zero, so the plasmon can be many eV wide, and another zero could have counted. Its energy hasn't been tested against measurement."], "values": {"unscreened_plasma_energy_of_free_electrons_eV": 3.68, "least_unscreened_plasma_energy_over_polarisations_eV": 3.46, "polarisation_of_plasmon_and_onset": "none, as they are those of the mean ε", "lowest_plasmon_eV": 15.7, "interband_onset_eV": null, "reflectance_percent": {"450 nm": 25, "550 nm": 33, "633 nm": 32, "650 nm": 32}, "permittivity_at_633_nm": {"ε1": 3.9, "ε2": 7.7}, "dip_in_reflectance": {"wavelength_nm": 420, "reflectance_percent": 23}, "interband_ε2": {"0.5 eV": 18, "0.75 eV": 9.3, "1 eV": 6.3, "1.25 eV": 8.8, "1.5 eV": 7.9, "2 eV": 7.6, "3 eV": 4.8, "5 eV": 7.9}, "colour_CIELAB": {"L*": 63, "a*": -3, "b*": 9, "C*": 9}, "sunlight_absorbed_by_an_opaque_piece_percent": 60, "daylight_through_a_10_nm_film_percent": 49, "width_of_hyperbolic_range_eV": 0.0, "absorption_of_a_small_sphere_in_water_um2_per_um3": {"400 to 700 nm": 18, "700 to 1350 nm": 14}, "mean_interband_ε2_from_800_to_2500_nm": 9.2}, "structure": {"cell": {"a": 7.528, "b": 12.995, "c": 7.525, "beta": 109.33}, "sites": [["Y", "4i", 0.2311, 0, 0.7598], ["Y", "8j", 0.2342, 0.1567, 0.2351], ["Al", "2a", 0, 0, 0], ["Te", "2d", 0, 0.5, 0.5], ["Te", "4g", 0, 0.3352, 0], ["Te", "4h", 0, 0.1744, 0.5]], "relaxed_in": "r²SCAN+rVV10", "starting_structure": "a calculated one from the Alexandria database"}, "ground_state": {"method": "r²SCAN+rVV10", "program": "dft", "energy_above_hull_meV_per_atom": 0, "magnetic_order": "none"}, "notes_on_the_results": {"notes": ["The free electrons' plasma energy is 3.68 eV (3.8 along b, 3.8 at 51° from c and 3.5 at 32° from a). The mean ε₁ first rises through zero at 1.16 eV, but with an ε₂ of 8.6 that is too damped to count as a plasmon. The lowest zero that is sharp, or has little loss, is the plasmon at 15.70 eV.", "Up to 8 eV, the mean ε₂ of the transitions between bands has local peaks of 9.2 at 1.3 eV and 9.1 at 5.8 eV. It is already over 1 at 0.3 eV, the lowest energy that is looked at, so no onset is given. A clear window, in which it stays under 1 just above the plasmon, is looked for only where the plasmon lies under 5 eV.", "At 633 nm, depending on the polarisation, the reflectance runs from 30 to 33%, a contrast of 3 points.", "Between 0.5 and 5 eV, a small sphere of it in water absorbs with its most prominent peak at 2.68 eV, where its cross-section for each volume is 22 μm² per μm³ and ε is 2.9 + 6.3i for the polarisation that absorbs most. By 5 eV that cross-section has risen further, to 41. The sphere's plasmon needs ε₁ near −3.5 and a small ε₂.", "From 1.11 eV to 1.31 eV, ε₁ is negative for one polarisation and positive for another, and that is the widest of several such stretches. But to count as hyperbolic it has to be larger in size than ε₂ in both, and no such range is 0.05 eV wide. Within that stretch it comes nearest at 1.14 eV, where ε is −1.4 + 9.1i nearly perpendicular to the ab plane and 1.1 + 7.7i along b."]}, "run_times": {"this_property": ["r²SCAN+rVV10 single point with independent-particle optics (12 atoms, 192 k-points, 96-point k-mesh for the optics, 200 bands, k·p interpolation between the k-points): 73 s on 16 vCPUs (AMD EPYC)."]}}